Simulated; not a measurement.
{"formula": "La2Rh3CuAl4", "space_group": "P-4m2", "property": "relaxed structure and formation energy", "method": {"name": "r²SCAN", "program": "dft", "known_error": "On alloys and other crystals with few anions or none in our tests, it missed measured formation enthalpies by 0.05 eV per atom and volumes by 1.5% on average. Its competing phases and elements may have used any of our builds. Put on one zero, their energies agreed within 0.13 meV per atom in nine of ten, but about one magnetic run in fifty ended in another state."}, "notes": ["A learned potential took the relaxation's first steps, and DFT finished it. No distortion of lower symmetry was looked for, except any that an order of spins or orbitals brings, so the crystal may be unstable against one.", "The hull is built from a list of measured and predicted phases of these elements, in the same method. Most of those were relaxed by a learned potential and then loosely by DFT, which in a few left the potential's cell as it was.", "In our tests the cohesive energies of 22 transition metals missed by 0.4 eV per atom on average, and a compound carries its elements' errors in proportion.", "The states at the Fermi level are averaged over about 0.1 eV.", "A label such as Rh1 counts that element's sites, in the structure's order.", "The formation energy is relative to double hcp La, fcc Rh, fcc Cu and fcc Al.", "Our list of phases has no other structure of this formula, so none was compared."], "structure": {"cell": {"a": 4.289, "c": 10.253}, "sites": [["La", "2g", 0, 0.5, 0.2441], ["Rh", "1a", 0, 0, 0], ["Rh", "2g", 0, 0.5, 0.631], ["Cu", "1b", 0.5, 0.5, 0], ["Al", "1c", 0.5, 0.5, 0.5], ["Al", "1d", 0, 0, 0.5], ["Al", "2g", 0, 0.5, 0.8814]], "relaxed_in": "r²SCAN", "before_relaxation": {"source": "a calculated one from the Alexandria database", "space_group": "P-4m2", "cell": {"a": 4.305, "c": 10.318}, "sites": [["La", "2g", 0, 0.5, 0.2447], ["Rh", "1a", 0, 0, 0], ["Rh", "2g", 0, 0.5, 0.6305], ["Cu", "1b", 0.5, 0.5, 0], ["Al", "1c", 0.5, 0.5, 0.5], ["Al", "1d", 0, 0, 0.5], ["Al", "2g", 0, 0.5, 0.8783]]}}, "values": {"formation_energy_eV_per_atom": -0.77, "energy_above_hull_meV_per_atom": 79, "cohesive_energy_eV_per_atom": 5.01, "band_gap_eV": 0.0, "states_at_fermi_level_per_eV_per_atom": 0.68, "unenhanced_sommerfeld_coefficient_mJ_per_K2_per_mol_of_atoms": 1.59, "density_g_per_cm3": 6.67, "volume_Å3_per_atom": 18.86, "magnetic_order": "none", "dimensions_of_bonding": 3, "is_polar": false, "nearest_neighbours_Å": {"Cu–Al": 2.47, "Rh–Al": 2.47, "La–Rh": 3.29}, "neighbours": {"La": "6 Rh (4 at 3.29 and 2 at 3.30 Å), 8 Al (4 at 3.29 and 4 at 3.39 Å) and 2 Cu at 3.30 Å", "Rh1": "4 Al at 2.47 Å, 4 Cu at 3.03 Å and 4 La at 3.30 Å", "Rh2": "5 Al (4 at 2.53 and 1 at 2.57 Å) and 4 La at 3.29 Å", "Cu": "4 Al at 2.47 Å, 4 Rh at 3.03 Å and 4 La at 3.30 Å [distorted cuboctahedron]", "Al1 and Al2": "4 Rh at 2.53 Å, 4 Al at 3.03 Å and 4 La at 3.39 Å", "Al3": "3 Rh (2 at 2.47 and 1 at 2.57 Å), 2 Cu at 2.47 Å and 4 La at 3.29 Å"}, "lowest_mixture_of_other_formulas": [{"formula": "LaRhAl", "space_group": "Pnma", "share_of_atoms": 0.48, "formation_energy_eV_per_atom": -0.864, "structure_is_from": "the Materials Project"}, {"formula": "RhAl", "space_group": "Pm-3m", "share_of_atoms": 0.28, "formation_energy_eV_per_atom": -1.167, "structure_is_from": "the Materials Project"}, {"formula": "La2Cu5Al5", "space_group": "Pmmm", "share_of_atoms": 0.24, "formation_energy_eV_per_atom": -0.451, "structure_is_from": "Alexandria"}], "energy_above_that_mixture_meV_per_atom": 79}, "notes_on_the_results": {"notes": ["No lower state came from starting with parallel or opposed spins."]}, "run_times": {"relaxation_and_ground_state": ["The learned potential PET-MAD, first guess at the structure, which DFT may not use (10 atoms): 14 s on 4 vCPUs (AMD EPYC).", "r²SCAN single point, 9 runs (10 atoms): from 10 s (192 k-points, light settings) to 33 s (192 k-points, spin-polarised, light settings) on 4 vCPUs (AMD EPYC), summing to 3.1 min.", "r²SCAN single point, 3 runs (20 atoms, spin-polarised, light settings): from 18 s (98 k-points) to 26 s (96 k-points) on 16 vCPUs (AMD EPYC), summing to 62 s.", "r²SCAN relaxation (10 atoms, 196 k-points, 6 steps): 32 s on 4 vCPUs (AMD EPYC).", "r²SCAN relaxation (10 atoms, 486 k-points, 5 steps): 20 s on 16 vCPUs (AMD EPYC).", "r²SCAN single point with band energies (10 atoms, 256 k-points, bands at 126 k-points): 10 s on 16 vCPUs (AMD EPYC).", "Together these used 40 vCPU-minutes."]}}